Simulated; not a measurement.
{"step": "IrCl(CO)3* + Al* → Ir(CO)3* + AlCl*", "face": "Ir(111)", "about": "Part of a network of reactions for the thermal atomic layer deposition of Ir on itself. The slab was cut from the crystal at rev-vdW-DF2's lattice (a = 3.859 Å), and is 11.1 Å thick, with its lowest 67% of atoms held. In rev-vdW-DF2's tests of this slab with Cl, CO and an adatom, a finer k-mesh than the energies' moved an energy of adsorption by up to 0.02 eV (1.0%), a wider cell (where the site was the same) by 0.05 eV (2.3%), and more held layers by 0.06 eV (2.9%), where the percentages are of those energies' mean size.", "method": "Plane-wave PAW DFT in our DFT code. rev-vdW-DF2 made the structures and vibrations, from starts that learned potentials proposed, and r²SCAN+rVV10, optB88-vdW and RPBE are single points on those structures. optB88-vdW is close kin to rev-vdW-DF2, so their agreement shows little, and RPBE has no dispersion, so it binds large fragments too weakly. A star marks what is adsorbed. Each fragment is alone in its cell on a clean face, where a film that grows is crowded and rough. Energies are electronic, with no zero-point energy unless they say so. The slab is Ir96, with its lowest 64 atoms held, in a cell of 1.03 nm² by 30 Å, with a dipole correction. Its k-mesh is 2×2 shifted for structures and 3×3 shifted for energies, which are extrapolated from a Gaussian smearing of 0.2 eV. Each energy had a search for lower electronic states. rev-vdW-DF2's also tested for a magnet, and the other methods have spin only where it found one. Wavenumbers are with the slab held still, so by the reduced mass the stretch of a bond to one of its atoms is too low, by up to about half where that atom is much the lighter. Reactants and products are each at their lowest found, and apart, from runs that aren't among those timed here. For a metal complex that any cycle doses, a whole silane, H2, O2, O3 and N2O, that is only among the forms in which it lands from the gas. Atoms count as bonded within 1.22 times the sum of their covalent radii plus 0.1 Å, and hollows of different stacking aren't told apart.", "search": "The learned potential PET-MAD began 18 scans and 40 guesses with the bonds half made, and refined the lowest, which it also tried at 24 other places. Another learned potential climbed from 32 copies of the lowest tops. DFT tried 2 of the lowest paths, and a lower one may exist. Moves between sites and conformers are taken to be faster than the step. One calculator jumped between all these structures, which is the likely cause of any warning on its trajectory's energy.", "known_errors": ["Against 15 barriers of small molecules on Ru, Rh, Ir and NiAl, derived from measurements (three are those of functionals that match molecular beams, one of them RPBE), the mean absolute error was 0.41 eV (46% of the mean size) in rev-vdW-DF2, 0.50 (55%) in r²SCAN+rVV10, 0.35 (39%) in optB88-vdW and 0.16 (18%) in RPBE. On average rev-vdW-DF2 put the 7 from the gas 0.56 eV (77%) too low, the 5 splittings on the surface 0.29 eV (31%) too low and the 3 recombinations 0.28 eV (22%) too high. In rev-vdW-DF2, 29 differences between them of over 0.2 eV (0.87 on average) were 58% off, and 86% had the right sign. So rev-vdW-DF2 missed our pass mark (0.2 eV and 25%, with differences under 50% off and 85% right in sign). RPBE met it. Trends between faces are barely tested. No measured case had a halogen, a precursor or a large ligand, or was on Mo or a silicide.", "In all 26 whole reactions that were checked against tabulated enthalpies (of metal halides, carbonyls and RuO₄), all four methods put the way from the gaseous precursor to the film too far uphill, by a mean 1.6 to 1.9 eV a molecule (47% to 57% of the mean size). Their spread doesn't show this error, and how it's shared among the steps is unknown.", "A random 162 steps were searched again on PET-MAD alone, about three times as hard and from another seed. In rev-vdW-DF2 its top was over 0.1 eV lower (about 14% of a typical barrier) in 24, and that much higher in 11. Only 10 of the lower ones were converged saddles that lead to the products, and those were at most 0.5 eV lower.", "As a test of the program alone, VASP made r²SCAN+rVV10 single points on the same structures for 1099 steps of smaller fragments without spin. Its barriers differed from our DFT code's by a mean 0.004 eV (0.6% of their mean size), and by at most 0.03."], "outcome": "The top is a saddle that was converged on DFT's forces, with a negative curvature along its mode. DFT relaxations from its two sides gave the structures before and after it. Those could stop at 0.05 eV/Å, so either may be a shelf and no true minimum.", "top_above_the_reactants_eV": {"rev-vdW-DF2": 0.11, "r²SCAN+rVV10": 0.22, "optB88-vdW": 0.1, "RPBE": 0.09, "range": "0.13 eV, 100% of their mean size (0.12 eV without RPBE)"}, "reaction_energy_eV": {"rev-vdW-DF2": -1.16, "r²SCAN+rVV10": -1.14, "optB88-vdW": -1.24, "RPBE": -1.85, "range": "0.71 eV, 53% of their mean size (0.10 eV without RPBE)", "signs": "agree"}, "rates": {"about": "By transition-state theory, at kT/h over the highest in free energy of the top and the two sides, with no tunnelling, diffusion or count of equivalent paths. Where two fragments meet, a constant is per site, and is to be multiplied by both coverages. The adsorbate's atoms vibrate harmonically on a rigid slab, with imaginary modes and those under 50 cm⁻¹ raised to that, which understates the entropy of what is loosely bound.", "°C": [200, 300, 400], "forward": {"rev-vdW-DF2_zero_point_change_to_the_top_eV": -0.01, "rev-vdW-DF2_prefactor_over_the_top_at_300_°C_per_s": "4.5e+12", "log10_rate_constant_per_s": {"rev-vdW-DF2": [11.6, 11.8, 12.0], "r²SCAN+rVV10": [10.4, 10.8, 11.1], "optB88-vdW": [11.8, 11.9, 12.0], "RPBE": [11.8, 12.0, 12.1], "range": [1.4, 1.2, 1.0], "range_without_RPBE": [1.4, 1.1, 0.9]}}, "backward": {"rev-vdW-DF2_zero_point_change_to_the_top_eV": -0.02, "rev-vdW-DF2_prefactor_over_the_top_at_300_°C_per_s": "2.8e+11", "log10_rate_constant_per_s": {"rev-vdW-DF2": [-1.8, 0.5, 2.1], "r²SCAN+rVV10": [-2.8, -0.3, 1.5], "optB88-vdW": [-2.5, -0.1, 1.6], "RPBE": [-9.0, -5.4, -2.9], "range": [7.2, 5.9, 5.0], "range_without_RPBE": [1.0, 0.8, 0.6]}}}, "in_rev-vdW-DF2": {"apart": {"IrCl(CO)3*": "Ir to 3 Ir; C to 1 Ir (×2); Cl to 1 Ir", "Al*": "Al to 3 Ir", "AlCl*": "Al to 3 Ir", "Ir(CO)3*": "Ir to 3 Ir; C to 1 Ir"}, "along_the_path": {"before": {"eV_against_the_top_on_the_structures_mesh": -0.01, "parting_Ir1–Cl8_Å": 2.64, "forming_Cl8–Al9_Å": 3.52, "bonded": "Ir to 3 Ir; C to 1 Ir (×2); Cl to 1 Ir; Al to 3 Ir"}, "top": {"eV_against_the_top_on_the_structures_mesh": 0.0, "parting_Ir1–Cl8_Å": 2.89, "forming_Cl8–Al9_Å": 3.2, "bonded": "Ir to 3 Ir; C to 1 Ir (×2); Cl to 1 Ir; Al to 3 Ir"}, "after": {"eV_against_the_top_on_the_structures_mesh": -1.2, "parting_Ir1–Cl8_Å": 6.33, "forming_Cl8–Al9_Å": 2.09, "bonded": "Ir to 3 Ir; C to 1 Ir (×2); Al to 3 Ir"}}, "at_the_top": {"bonds_to_the_slab_Å": {"Ir1–Ir(s)": [2.65, 2.77, 2.82], "C2–Ir(s)": [2.02], "C4–Ir(s)": [2.02], "Cl8–Ir(s)": [2.4], "Al9–Ir(s)": [2.46, 2.46, 2.5]}, "own_bonds_Å": {"Ir1–C2": 2.03, "C2–O3": 1.18, "Ir1–C4": 2.0, "C4–O5": 1.19, "Ir1–C6": 1.88, "C6–O7": 1.15}, "bader_charge_e": 0.8, "bader_charges_e": {"Ir1": 0.46, "C2": 0.84, "O3": -1.07, "C4": 0.82, "O5": -1.08, "C6": 0.95, "O7": -1.08, "Cl8": -0.43, "Al9": 1.4}, "work_function_eV": {"clean": 5.75, "with_it": 5.79}, "d_band_centre_of_the_bonded_atoms_when_clean_eV": -2.13, "largest_move_of_a_slab_atom_Å": 0.18, "wavenumbers_cm-1": "52i 41 50 60 65 76 81 100 123 149 183 222 238 241 308 380 411 416 420 446 470 480 482 543 1766 1796 2004", "structure_Å": "Ir1 0.00 0.00 2.29; C2 -1.96 0.51 2.16; O3 -2.82 0.64 2.96; C4 -0.24 -1.98 2.18; O5 -0.37 -2.85 2.98; C6 0.53 0.10 4.09; O7 0.89 0.16 5.19; Cl8 0.05 2.89 2.44; Al9 -0.20 6.03 1.87; Ir(s) -0.21 -1.84 0.16; Ir(s) -1.66 0.60 0.16; Ir(s) 1.19 0.59 0.00; Ir(s) -0.21 2.97 0.06; Ir(s) -1.65 5.29 0.03; Ir(s) 1.23 5.29 0.02; Ir(s) -0.22 7.73 0.05"}}, "run_times": ["a search for a fragment's poses with the learned potential PET-MAD (104 atoms): 757 s on 16 vCPUs (AMD EPYC).", "a search for a step's saddles with the learned potential PET-MAD (105 atoms): 1,832 s on 16 vCPUs (AMD EPYC).", "rev-vdW-DF2 search for a saddle and its ends in our DFT code, with the learned potential PET-MAD choosing the steps, 2 runs (105 atoms): 988 to 1,576 s each on 16 vCPUs (AMD EPYC, Intel Xeon).", "rev-vdW-DF2 relaxation of a slab in our DFT code (96 atoms): 58 s on 16 vCPUs (AMD EPYC).", "rev-vdW-DF2 single point on a slab in our DFT code, with a search for lower electronic states, 3 runs (96 to 105 atoms): 37 to 533 s each on 16 vCPUs (AMD EPYC).", "r²SCAN+rVV10 single point on a slab in our DFT code, with a search for lower electronic states, 2 runs (96 to 105 atoms): 276 to 401 s each on 16 vCPUs (AMD EPYC, Intel Xeon).", "optB88-vdW single point on a slab in our DFT code, with a search for lower electronic states, 2 runs (96 to 105 atoms): 70 to 93 s each on 16 vCPUs (AMD EPYC).", "RPBE single point on a slab in our DFT code, with a search for lower electronic states, 2 runs (96 to 105 atoms): 52 to 73 s each on 16 vCPUs (AMD EPYC).", "searches for saddles and their ends with a learned potential, and not DFT (105 atoms): 20 s on one shared H100.", "rev-vdW-DF2 force constants of an adsorbate by finite differences in our DFT code, 2 runs (105 atoms): 909 to 2,182 s each on 16 vCPUs (Intel Xeon)."]}